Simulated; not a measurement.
{"formula": "BeTe", "space_group": "F-43m", "property": "point defect", "of": {"defect": "Te vacancy"}, "method": {"name": "HSE06 supercell at one k-point, with the atoms held where r²SCAN left them after a search in PBEsol, and corrected for its size", "program": "VASP 6.6.1, with our DFT code for the band gap and the permittivities, and pydefect 0.10.1 for the correction", "known_error": "Seven anion vacancies' levels were 0.5 eV from measured ones on average."}, "notes": ["The study in r²SCAN has these doubts. A charge more negative than −2 would be unusual for this defect, and isn't counted. Its last electrons may be trapped on the host's atoms beside it. Whether a charge more negative than −2 is stable isn't known, since that turns on an energy that this method can't give. The hybrid ran only on its structures, so a level beside a charge of −3 isn't settled here either.", "The remaining notes are on the crystal's structure and ground state.", "The gap in r²SCAN is typically 20 to 30% too narrow, by our tests.", "With spin–orbit coupling a gap in r²SCAN is usually too narrow, so it needn't be nearer the real one than the gap without."], "caution": "Some of these results are doubtful; see the notes after them.", "values": {"host_band_gap_eV": 2.7, "stable_charges": [2, 1, 0, -2], "further_charges_may_be_stable": true, "transition_levels": [{"charges": "+2/+1", "above_valence_band_eV": 1.25, "below_conduction_band_eV": 1.44}, {"charges": "+1/0", "above_valence_band_eV": 1.47, "below_conduction_band_eV": 1.22}, {"charges": "0/-2", "above_valence_band_eV": 2.13, "below_conduction_band_eV": 0.56}]}, "structure": {"cell": {"a": 5.658}, "sites": [["Be", "4a", 0, 0, 0], ["Te", "4c", 0.25, 0.25, 0.25]], "relaxed_in": "r²SCAN", "starting_structure": "a calculated one from the Materials Project"}, "ground_state": {"method": "r²SCAN", "program": "our DFT code", "energy_above_hull_meV_per_atom": 0, "magnetic_order": "none"}, "notes_on_the_results": {"notes": ["Charges from +2 to −4 were calculated, in a supercell of 54 atoms whose images lie 12.0 Å apart. There, at one mean-value k-point, away from Γ, VASP relaxed 20 defect structures with PBEsol, and then, with r²SCAN, the best at each charge that the defect held. A relaxation stops, often at its first step in the second functional, once it is predicted to gain under 4 meV more in the first or 8 meV in the second, and that gain is counted. One that runs out of steps may have up to 50 meV left. The size correction (after Kumagai and Oba) uses a static permittivity of 8.2.", "VASP then ran HSE06 on six of the defect's structures and on the perfect cell, with the atoms held. Those are the states that were stable in r²SCAN or might become so, and the hybrid hasn't tested any other charge. The valence-band top is the perfect cell's highest level, moved by r²SCAN's step from its k-point to the true top, and the gap of 2.7 eV is HSE06's by our DFT code. These values leave out spin–orbit coupling, which narrows the ground state's gap by 0.29 eV.", "As the Fermi level rises through the gap, the defect's charge seems to go from +2 to +1, then 0, then −2, then −3. (+2/+1) lies 1.25 eV above the valence-band top and 1.44 eV below the conduction-band bottom. (+1/0) lies 1.47 eV above the valence-band top and 1.22 eV below the conduction-band bottom. (0/−2) lies 2.13 eV above the valence-band top and 0.56 eV below the conduction-band bottom. It takes more than one electron at once (negative U), and there the charge −1 lies 0.17 eV higher. (−2/−3) isn't settled, and came out 2.68 eV above the valence-band top and 0.02 eV below the conduction-band bottom.", "Counting from the valence-band top, the study from r²SCAN's energies, in the same gap, has (+2/+1) at 1.12 eV; (+1/0) at 1.42 eV; (0/−2) at 2.09 eV; (−2/−3) at 2.62 eV. Not all of that study's levels are settled.", "At a charge of +2, its 4 nearest Be (at first 2.45 Å away) move about 0.55 Å outwards. At a charge of +1, with one unpaired electron and 69% of the atoms' spin on four Be, its 4 nearest Be (at first 2.45 Å away) move about 0.25 Å outwards. At a charge of 0, its 4 nearest Be (at first 2.45 Å away) move about 0.1 Å inwards. At a charge of −2, one Be atom nearby moves 2.8 Å, into the empty site, and then has 3 Be at 2.08 to 2.22 Å. At a charge of −3, with one unpaired electron and 65% of the atoms' spin on two Be, one Be atom nearby moves 2.8 Å, into the empty site, and then has 3 Be at 2.12 to 2.18 Å.", "That near the conduction-band bottom, and at so high a charge, (−2/−3) may not lie in the gap at all, given the error of the correction for the cell's size.", "At a charge of −2 and −3 it has in effect become Be on Te's site beside a vacancy of Be. No barrier to that change was calculated, so a plain vacancy may persist, with other levels. Only the nearest neighbours are listed, so longer bonds may be left out.", "The charge +1 is stable by only 0.11 eV, which is within this method's error, so it may not be stable at all. HSE06 often makes so wide a gap too narrow, by a few tenths of an eV or, in the widest, by over 2 eV, so levels may lie further from one edge or both than is given, and one just inside the true gap may be missed."]}, "run_times": {"this_property": ["Our DFT code, r²SCAN single point (2 atoms, 6×6×6 k-mesh): 3 s on 4 vCPUs (Intel Xeon).", "Our DFT code, HSE06 single point (2 atoms, 6×6×6 k-mesh): 4 s on 16 vCPUs (Intel Xeon).", "Our DFT code, r²SCAN single point with band energies (2 atoms, 7×7×7 k-mesh, bands at 4 k-points): 6 s on 4 vCPUs (Intel Xeon).", "Our DFT code, r²SCAN DFPT Γ-point phonons, permittivity and Born charges with their ground state (2 atoms, 6×6×6 k-mesh, 6×6×6 k-mesh for the density and further k-points of its own for the field's response): 9 s on 4 vCPUs (Intel Xeon).", "pydefect, finite-size charge corrections, 27 runs: 2 to 3 s each on 4 vCPUs, summing to 55 s.", "Its runs, timed or not, include those on the perfect crystal, and the semilocal search for the defect's structures."]}}